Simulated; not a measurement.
{"formula": "LaIrPdSi2", "space_group": "I-4m2", "property": "plasma frequency and Fermi velocity", "method": {"name": "r²SCAN", "program": "The DFT code and BoltzTraP2 26.3.1", "known_error": "In our tests on 28 metals, its plasma frequencies missed the measured ones by 13% in the median and were mostly too high, most of all in the magnets Fe and FeSn, at 1.7 and 2.6 times the measured."}, "notes": ["BoltzTraP2 interpolated the bands from 210 irreducible k-points. The sums over the Fermi surface are at 300 K, without spin–orbit coupling. The plasma frequency is Drude's, unscreened. All electrons are taken to have one mean free path λ, which isn't calculated. Correlations that make electrons heavier are left out."], "values": {"plasma_frequency_eV": 3.59, "rms_fermi_velocity_1e5_m_per_s": 3.51, "resistivity_times_mean_free_path_1e-16_ohm_m2": 15.1, "lowest_plasma_frequency_eV": 3.45, "highest_plasma_frequency_eV": 3.65, "resistivity_times_mean_free_path_along_best_axis_1e-16_ohm_m2": 14.4, "resistivity_times_mean_free_path_along_worst_axis_1e-16_ohm_m2": 16.8}, "structure": {"cell": {"a": 4.19, "c": 10.201}, "sites": [["La", "2a", 0, 0, 0], ["Ir", "2c", 0, 0.5, 0.25], ["Pd", "2d", 0, 0.5, 0.75], ["Si", "4e", 0, 0, 0.3751]], "relaxed_in": "r²SCAN", "starting_structure": "a calculated one from the Open Quantum Materials Database"}, "ground_state": {"method": "r²SCAN", "program": "dft", "energy_above_hull_meV_per_atom": 72, "magnetic_order": "none"}, "notes_on_the_results": {"notes": ["The plasma frequency is 3.65 eV in the ab plane and 3.45 along c, with a root mean square of 3.59. On their own k-mesh, these sums have 0.72 states per eV and atom at the Fermi level.", "The resistivity times λ is 14.4 × 10⁻¹⁶ Ω m² in the ab plane and 16.8 along c, with a harmonic mean of 15.1."]}, "run_times": {"this_property": ["r²SCAN single point with band energies, 3 runs (5 atoms, 512 k-points): from 15 s (bands at 89 k-points) to 22 s (bands at 210 k-points) on 4 vCPUs, summing to 58 s.", "BoltzTraP2, band interpolation and Boltzmann transport, 2 runs (5 atoms, 4 bands): 7 s (210 irreducible k-points) and 8 s (89 irreducible k-points) on 4 vCPUs (AMD EPYC).", "Together these used 4.9 vCPU-minutes."]}}